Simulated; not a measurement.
{"formula": "HoRu2Ge2", "space_group": "I4/mmm", "property": "plasma frequency and Fermi velocity", "method": {"name": "r²SCAN", "program": "Our DFT code and BoltzTraP2 26.3.1", "known_error": "In our tests on 28 metals, its plasma frequencies missed the measured ones by 13% in the median and were mostly too high, most of all in the magnets Fe and FeSn, at 1.7 and 2.6 times the measured."}, "notes": ["BoltzTraP2 interpolated the bands from 210 irreducible k-points. The sums over the Fermi surface are at 300 K, without spin–orbit coupling. The plasma frequency is Drude's, unscreened. All electrons are taken to have one mean free path λ, which isn't calculated. Correlations that make electrons heavier are left out.", "The remaining notes are on the crystal's structure and ground state.", "Ho is calculated as trivalent, with its 4f electrons held in the core, so their moment and levels are left out. Its PAW file is pslibrary's, regenerated with an added f projector that was set by agreement with VASP."], "values": {"plasma_frequency_eV": 4.4, "rms_fermi_velocity_1e5_m_per_s": 5.63, "resistivity_times_mean_free_path_1e-16_ohm_m2": 15.0, "lowest_plasma_frequency_eV": 3.83, "highest_plasma_frequency_eV": 5.37, "resistivity_times_mean_free_path_along_best_axis_1e-16_ohm_m2": 10.5, "resistivity_times_mean_free_path_along_worst_axis_1e-16_ohm_m2": 19.1}, "structure": {"cell": {"a": 4.232, "c": 9.752}, "sites": [["Ho", "2a", 0, 0, 0], ["Ru", "4d", 0, 0.5, 0.25], ["Ge", "4e", 0, 0, 0.3696]], "relaxed_in": "r²SCAN", "starting_structure": "a calculated one from the Materials Project"}, "ground_state": {"method": "r²SCAN", "program": "our DFT code", "energy_above_hull_meV_per_atom": 0, "magnetic_order_without_4f_moments": "none"}, "notes_on_the_results": {"notes": ["The plasma frequency is 3.83 eV in the ab plane and 5.37 along c, with a root mean square of 4.40. On their own k-mesh, these sums have 0.41 states per eV and atom at the Fermi level.", "The resistivity times λ is 19.1 × 10⁻¹⁶ Ω m² in the ab plane and 10.5 along c, with a harmonic mean of 15.0."]}, "run_times": {"this_property": ["Our DFT code, r²SCAN single point with band energies, 3 runs (5 atoms, 512 k-points): from 12 s (bands at 89 k-points) to 19 s (bands at 320 k-points) on 4 vCPUs (AMD EPYC), summing to 48 s.", "BoltzTraP2, band interpolation and Boltzmann transport, 2 runs (5 atoms, 5 bands): 4 s (89 irreducible k-points) and 4 s (210 irreducible k-points) on 4 vCPUs (AMD EPYC).", "Together these used 3.7 vCPU-minutes."]}}